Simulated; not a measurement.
{"formula": "RbLuSe2", "space_group": "R-3m", "property": "relaxed structure and formation energy", "method": {"name": "r²SCAN+rVV10", "program": "dft", "known_error": "On compounds with a large volume per atom in our tests, it missed measured formation enthalpies by 0.06 eV per atom and volumes by 1.7% on average. Its competing phases and elements may have used one too. Put on one zero, their energies agreed within 0.13 meV per atom in nine of ten, but about one magnetic run in fifty ended in another state."}, "notes": ["A learned potential took the relaxation's first steps, and DFT finished it. No distortion of lower symmetry was looked for, except any that an order of spins or orbitals brings, so the crystal may be unstable against one.", "The hull is built from a list of measured and predicted phases of these elements, in the same method. Most of those were relaxed by a learned potential and then loosely by DFT, which in a few left the potential's cell as it was.", "The formation energy is relative to bcc Rb, hcp Lu (ferromagnetic in r²SCAN+rVV10, unlike the real metal; the moments lower that metal by about 25 meV per Lu atom) and trigonal Se.", "Our list of phases has no other structure of this formula, so none was compared.", "The gap in r²SCAN+rVV10 is typically 20 to 30% too narrow, by our tests."], "values": {"formation_energy_eV_per_atom": -1.97, "energy_above_hull_meV_per_atom": 0, "cohesive_energy_eV_per_atom": 4.68, "band_gap_eV": 2.26, "gap_is_direct": false, "least_direct_gap_eV": 3.12, "density_g_per_cm3": 6.02, "volume_Å3_per_atom": 28.87, "magnetic_order": "none", "dimensions_of_bonding": 3, "is_polar": false, "nearest_neighbours_Å": {"Lu–Se": 2.83, "Rb–Se": 3.38}, "neighbours": {"Rb": "6 Se at 3.38 Å", "Lu": "6 Se at 2.83 Å [LuSe₆ octahedron, angles 87 to 93°]", "Se": "3 Lu at 2.83 Å and 3 Rb at 3.38 Å"}, "lowest_mixture_of_other_formulas": [{"formula": "Lu2Se3", "space_group": "Fddd", "share_of_atoms": 0.625, "formation_energy_eV_per_atom": -2.095, "structure_is_from": "the Materials Project"}, {"formula": "Rb2Se", "space_group": "Pnma", "share_of_atoms": 0.375, "formation_energy_eV_per_atom": -1.264, "structure_is_by_analogy": true}], "energy_above_that_mixture_meV_per_atom": -187}, "measured": ["Measured at 153 K: a = 4.129 Å and c = 23.614 Å (Deng et al., Inorganic Chemistry, 2002; COD 4318778). The relaxed volume is 0.6% smaller. In the measured cell, the relaxed fractional coordinates put every atom within 0.01 Å of its measured place.", "Measured: volume 29.06 Å³/atom (153 K, diffraction)."], "structure": {"cell": {"a": 4.113, "c": 23.645}, "sites": [["Rb", "3a", 0, 0, 0], ["Lu", "3b", 0, 0, 0.5], ["Se", "6c", 0, 0, 0.2314]], "relaxed_in": "r²SCAN+rVV10", "before_relaxation": {"source": "a measured one from the Crystallography Open Database", "space_group": "R-3m", "cell": {"a": 4.129, "c": 23.614}, "sites": [["Rb", "3a", 0, 0, 0], ["Lu", "3b", 0, 0, 0.5], ["Se", "6c", 0, 0, 0.2318]]}}, "notes_on_the_results": {"notes": ["Through its 6 Se, Lu shares edges with 6 Lu. That count leaves out Rb.", "The Rb₂Se in the mixture lies 3 meV per atom below a measured form, which is in space group Fm-3m (COD 1535077).", "The relaxed crystal is itself among the listed phases, one from the Materials Project, and the Materials Project or the COD lists a sample in its space group.", "No moments survive from a start with parallel spins.", "The band gap is indirect, from Γ to the zone-boundary point k = (0, 0.5, 1). The least direct gap lies at Γ. Here k is in the reciprocal axes of the conventional cell."]}, "run_times": {"relaxation_and_ground_state": ["r²SCAN+rVV10 single point, 2 runs (4 atoms): 7 s (100 k-points, spin-polarised) and 7 s (392 k-points) on 4 vCPUs (AMD EPYC).", "r²SCAN+rVV10 relaxation (4 atoms, 100 k-points, 5 steps): 9 s on 4 vCPUs (AMD EPYC).", "r²SCAN+rVV10 single point with band energies, 2 runs (4 atoms, 100 k-points): 4 s (bands at 8 k-points) and 7 s (bands at 68 k-points) on 4 vCPUs (AMD EPYC).", "Together these used 2.3 vCPU-minutes."]}}